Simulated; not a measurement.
{"formula": "Y2CuInS4", "space_group": "Cmcm", "property": "spin–orbit splittings at the band edges", "method": {"name": "r²SCAN with spin–orbit coupling", "program": "dft", "known_error": "In our tests on 11 semiconductors with no atom heavier than tellurium, r²SCAN's split-off energies were typically 5% under the measured ones (in Carrier and Wei, arXiv:cond-mat/0403409), while its gaps are usually too narrow, and its spin splittings have had only one test against measurement (Sakano et al., arXiv:1205.3005)."}, "notes": ["The bands, and so the gap, were made self-consistent with spin–orbit coupling, with no atom moved.", "The crystal has an inversion, which with time reversal keeps every level twofold, so no band's spins are split.", "Coordinates of k are in the reciprocal axes of the conventional cell.", "The remaining notes are on the crystal's structure and ground state.", "r²SCAN puts Cu's and Ag's filled d levels too high, so such a compound's gap is typically 0.6 to 1.1 eV too narrow, and can close."], "values": {"r²SCAN_gap_without_the_coupling_eV": 0.84, "r²SCAN_gap_with_the_coupling_eV": 0.84, "valence_top_at": "Γ", "conduction_bottom_at": "zone-boundary point k = (0, 1, 0)", "valence_spin_splitting_meV": 0, "valence_spin_splitting_coefficient_α_eV_Å": 0, "conduction_spin_splitting_meV": 0, "conduction_spin_splitting_coefficient_α_eV_Å": 0}, "structure": {"cell": {"a": 3.938, "b": 13.496, "c": 13.704}, "sites": [["Y", "8f", 0, 0.3655, 0.0621], ["Cu", "4c", 0, 0.8344, 0.25], ["In", "4c", 0, 0.1043, 0.25], ["S", "4a", 0, 0, 0], ["S", "4c", 0, 0.4297, 0.25], ["S", "8f", 0, 0.2631, 0.6112]], "relaxed_in": "r²SCAN", "starting_structure": "a calculated one from the Alexandria database"}, "ground_state": {"method": "r²SCAN", "program": "dft", "energy_above_hull_meV_per_atom": 50, "magnetic_order": "none"}, "notes_on_the_results": {"notes": ["Without the coupling, neither edge is a threefold level that lies clear of the other bands, so no split-off energy is given."]}, "run_times": {"this_property": ["r²SCAN+SOC single point with band energies (16 atoms, 48 k-points, with a search for the band edges over many further k-points): 21 s on 16 vCPUs (AMD EPYC)."]}}